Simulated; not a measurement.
{"material": "amorphous SiO₂/largely crystalline HfO₂ with an oxide layer of 50% Al and 50% Mg, at 3.6×10¹⁴ cations/cm²", "family": "thinner and thicker dipole layers between amorphous silica and largely crystalline hafnia", "design": {"dopant": "Mg", "codopant": "Al", "share": 50, "cations": 4}, "added_cations_1e14_per_cm2": {"Al": 1.81, "Mg": 1.81}, "method": "Learned potentials made this structure. NEP89 quenched the two films, and PET-MAD relaxed them, and then, with every mass set to 25 u, melted the middle of the stack at 5000 K, held it at 3200 K for 4.5 ps, cooled it to 1400 K in 9 ps and then to 100 K, and relaxed it. r²SCAN at 500 eV (PAW, Γ point, dipole correction) then relaxed it for up to 12 steps, towards 0.12 eV/Å. Atoms tagged 0 stayed where the potentials put them, and those tagged 2 moved as one body. The undoped stacks' and crystalline oxides' values were calculated beforehand in the DFT code, with the same PAW files. A threshold shift is the vacuum step of a blank, which is the same stack with a layer of HfO₂, less this stack's. The blank's layer has as many cations as this one. What HSE06 adds to the blank is taken from a blank with eight. No cell was tested for whether bonds still join the silica to the hafnia.", "check_against_measurements": "At this dose the method failed its check. With La, Al and Y, mean shifts from the blank were 0.165 V off, where predicting no shift gives 0.166, though the three came out in the measured order. From the stack with no layer, which wasn't the check's zero, they were 0.05 V off. The measured values were interpolated or scaled from other doses, and the other elements and quantities are unchecked at this one. Measured with Al alone, in other stacks: +40 mV for each 10¹⁴/cm² (Suarez-Segovia et al., IEEE Electron Device Letters), and +0.12 V for 0.56 nm of its oxide (Zheng et al., IEEE Transactions on Electron Devices, 2022). Measured with Mg alone, in other stacks: −0.2 V (Ritzenthaler et al., ICICDT 2015) and −0.5 V (Sato et al., VLSI Symposium 2008), both at unknown doses.", "limits": "There is no silicon channel, gate metal or fixed charge, and the layer was put at the interface by hand. The potentials have no explicit long-range electrostatics. PET-MAD's energies favour large dipoles more than r²SCAN's do, so it probably exaggerates differences between layers. The slab's free faces can set its gap. The melt's height is fixed by an assumed volume for each oxide, which the added thickness mostly repeats.", "note": "This is one small glass. Its step scatters from glass to glass by 0.6 to 1.2 V, depending on the layer, so only the mean of many is a prediction. A state's shares are as the DFT code divides it among the atoms, and another division would give other shares.", "zero_of_the_shifts": "The blank only adds HfO₂ to HfO₂, which should shift nothing, yet its vacuum step lies 0.21 ± 0.05 V from that of the stack with no layer, for an unknown cause. So the zero of these shifts is unsure by about that much, and those from the blank were mostly more negative than the measured ones. This layer's mean shift is negative from the blank and positive from the stack with no layer, so the calculation doesn't show which way it moves a threshold.", "threshold_shift_of_all_cells_V": {"mean": -0.054, "standard_error": 0.075, "cells": 126, "mean_from_the_stack_with_no_layer": 0.156}, "r2SCAN": {"vacuum_step_hafnia_less_silica_eV": -1.641, "slab_gap_eV": 3.948, "highest_filled_state_shares": {"Si": 0.04, "O": 0.94, "Hf": 0.0, "Mg": 0.01, "Al": 0.0}, "lowest_empty_state_shares": {"Si": 0.0, "O": 0.42, "Hf": 0.58, "Mg": 0.0, "Al": 0.0}, "threshold_shift_V": 0.409, "largest_force_left_eV_per_angstrom": 0.099, "dopants": {"Al": {"effective_coordination_number": 3.91, "oxygen_bond_angstrom": 1.758, "share_of_its_oxygens_on_Si": 0.25, "share_of_its_oxygens_on_Hf": 0.88}, "Mg": {"effective_coordination_number": 3.97, "oxygen_bond_angstrom": 2.011, "share_of_its_oxygens_on_Si": 0.71, "share_of_its_oxygens_on_Hf": 0.71}}, "Si_O_Si_bridges": 41, "oxygens_on_one_Si": 14, "O_O_bonds": 0}, "structure_from_the_learned_potentials": {"cell_angstrom": [10.5, 10.5, 27.0], "elements": "Si Si O O Si O Si O Si Si O O O O O O Si O O Si O O Si O O O O O Si O O O O Si O O Si Si O O Si O Si Si O O Si Si O O O O O O Si O O O O O O O Si O O Si O Si Si O O Si O O O Hf Hf O Hf Hf O Hf Hf O O O O O O Hf O O O O O O O O O Hf Hf O O O Hf Hf O O O Hf O O O O Hf O Hf O O Hf Hf O Hf Hf Hf Hf O O O O O Hf O Hf O O O O O Hf O O O Hf Mg Al O Al O Mg O O O", "tags": "101011110001111000100001101100000001100111100011101010011100011000010001112212221112122122111221222121121112122221211122121121211122221121211122111111111", "positions_angstrom": [[0.726, 3.569, 11.831], [3.743, 7.962, 6.145], [0.468, 5.123, 12.268], [6.683, 7.696, 8.04], [0.064, 6.62, 11.913], [1.321, 7.997, 9.36], [6.758, 10.054, 11.891], [2.706, 5.628, 9.214], [7.82, 4.75, 7.198], [2.595, 2.684, 7.475], [5.491, 1.182, 6.312], [2.337, 3.201, 11.676], [6.892, 8.442, 12.293], [5.823, 0.156, 13.078], [5.919, 10.057, 10.491], [7.615, 5.301, 8.717], [2.109, 6.927, 8.455], [10.08, 1.79, 8.311], [6.174, 6.677, 10.491], [6.416, 6.373, 8.925], [4.412, 10.348, 8.274], [3.906, 3.559, 7.794], [4.159, 0.345, 6.737], [9.877, 6.758, 10.446], [5.524, 8.715, 15.673], [9.396, 4.462, 7.035], [4.844, 4.067, 15.373], [4.302, 1.56, 10.64], [6.806, 7.455, 6.428], [1.114, 6.364, 7.323], [6.284, 1.548, 8.808], [2.072, 2.208, 8.911], [2.573, 7.153, 5.293], [4.028, 4.717, 8.915], [5.128, 5.672, 8.262], [0.204, 3.496, 10.274], [10.202, 8.082, 9.524], [6.64, 1.864, 7.242], [7.368, 5.939, 6.173], [1.871, 4.22, 16.575], [7.308, 1.913, 16.056], [9.568, 7.274, 13.077], [9.786, 10.492, 11.469], [9.496, 8.738, 6.5], [3.752, 9.564, 5.845], [1.523, 3.654, 6.801], [3.908, 2.991, 11.363], [0.552, 2.105, 9.539], [4.472, 4.118, 10.34], [0.493, 5.216, 5.105], [1.402, 7.497, 12.15], [6.892, 3.44, 6.965], [10.461, 2.698, 12.885], [9.544, 8.254, 8.062], [1.056, 6.641, 5.731], [9.657, 9.282, 10.399], [0.297, 0.989, 10.675], [10.455, 10.061, 12.846], [3.296, 7.754, 7.71], [2.926, 1.389, 6.584], [8.011, 1.134, 6.845], [4.617, 3.35, 12.832], [3.737, 3.904, 14.156], [10.473, 7.84, 5.548], [5.292, 7.533, 5.813], [9.605, 1.288, 6.817], [10.063, 10.273, 6.435], [5.16, 0.639, 9.554], [0.107, 3.94, 6.097], [7.954, 8.522, 5.958], [10.096, 2.412, 5.709], [5.867, 7.167, 11.997], [3.351, 0.418, 16.057], [3.702, 9.241, 17.902], [2.179, 3.918, 20.078], [8.899, 0.417, 21.46], [4.727, 10.191, 14.63], [4.898, 7.423, 19.884], [3.652, 0.419, 21.469], [6.313, 2.169, 20.359], [7.518, 7.24, 16.227], [2.769, 7.283, 13.506], [1.866, 2.18, 16.161], [10.15, 3.922, 19.874], [3.631, 2.417, 17.498], [10.149, 0.42, 19.877], [4.948, 2.173, 21.836], [6.277, 9.038, 18.174], [4.898, 0.423, 19.882], [1.066, 5.669, 20.359], [8.35, 0.872, 16.803], [6.024, 0.744, 16.091], [0.908, 8.182, 15.0], [10.147, 7.421, 19.874], [2.178, 7.421, 20.079], [2.738, 2.678, 14.488], [10.196, 2.172, 21.834], [7.756, 9.17, 21.883], [7.756, 5.665, 21.888], [7.429, 9.406, 16.365], [6.313, 9.169, 20.361], [1.096, 5.753, 18.297], [0.746, 2.068, 18.228], [2.506, 2.17, 21.895], [2.085, 9.177, 16.366], [10.145, 0.228, 17.762], [4.056, 5.562, 17.848], [2.507, 9.17, 21.894], [1.017, 9.302, 18.151], [3.651, 7.42, 21.471], [7.428, 0.419, 20.068], [4.898, 3.927, 19.884], [2.178, 0.42, 20.081], [3.061, 5.36, 13.923], [1.066, 2.169, 20.363], [5.972, 2.06, 18.353], [7.931, 6.84, 14.244], [6.433, 5.987, 18.266], [10.198, 9.166, 21.834], [8.902, 7.416, 21.46], [8.277, 6.957, 18.061], [7.755, 2.167, 21.882], [4.603, 0.639, 17.795], [4.792, 7.563, 17.674], [1.065, 9.169, 20.362], [0.054, 4.059, 17.68], [7.428, 3.92, 20.069], [9.079, 5.323, 17.552], [10.354, 2.935, 16.012], [3.17, 9.089, 14.297], [7.425, 7.417, 20.076], [3.651, 3.919, 21.47], [10.197, 5.667, 21.831], [8.901, 3.917, 21.458], [8.91, 8.97, 17.678], [8.535, 8.988, 14.724], [4.948, 5.67, 21.846], [8.182, 0.323, 11.739], [2.505, 5.67, 21.89], [5.154, 3.835, 17.572], [8.396, 4.997, 14.472], [6.938, 3.4, 16.599], [4.95, 9.172, 21.84], [6.311, 5.667, 20.367], [9.412, 3.236, 14.336], [2.448, 5.738, 17.188], [6.377, 6.145, 13.181], [10.149, 8.83, 13.976], [2.974, 7.265, 16.45], [6.66, 4.035, 14.513], [4.324, 7.5, 12.286], [0.78, 0.342, 16.102], [7.659, 2.255, 14.531]]}, "structure_after_r2SCAN": {"cell_angstrom": [10.5, 10.5, 27.0], "elements": "Si Si O O Si O Si O Si Si O O O O O O Si O O Si O O Si O O O O O Si O O O O Si O O Si Si O O Si O Si Si O O Si Si O O O O O O Si O O O O O O O Si O O Si O Si Si O O Si O O O Hf Hf O Hf Hf O Hf Hf O O O O O O Hf O O O O O O O O O Hf Hf O O O Hf Hf O O O Hf O O O O Hf O Hf O O Hf Hf O Hf Hf Hf Hf O O O O O Hf O Hf O O O O O Hf O O O Hf Mg Al O Al O Mg O O O", "tags": "101011110001111000100001101100000001100111100011101010011100011000010001112212221112122122111221222121121112122221211122121121211122221121211122111111111", "positions_angstrom": [[0.88, 3.41, 11.861], [3.743, 7.962, 6.145], [0.518, 4.94, 12.296], [6.683, 7.696, 8.04], [0.223, 6.433, 11.828], [1.346, 8.039, 9.328], [6.857, 9.987, 11.81], [2.706, 5.624, 9.223], [7.82, 4.75, 7.198], [2.595, 2.684, 7.475], [5.491, 1.182, 6.312], [2.49, 3.14, 11.664], [6.969, 8.388, 12.262], [5.918, 0.149, 12.948], [6.027, 9.989, 10.406], [7.615, 5.301, 8.717], [2.109, 6.927, 8.455], [10.08, 1.79, 8.311], [6.164, 6.673, 10.478], [6.416, 6.373, 8.925], [4.412, 10.348, 8.274], [3.906, 3.559, 7.794], [4.159, 0.345, 6.737], [10.069, 6.562, 10.338], [5.697, 8.641, 15.466], [9.396, 4.462, 7.035], [5.104, 3.956, 15.242], [4.37, 1.492, 10.623], [6.806, 7.455, 6.428], [1.114, 6.364, 7.323], [6.284, 1.548, 8.808], [2.072, 2.208, 8.911], [2.573, 7.153, 5.293], [4.028, 4.717, 8.915], [5.128, 5.672, 8.262], [0.24, 3.328, 10.358], [10.23, 7.977, 9.5], [6.64, 1.864, 7.242], [7.368, 5.939, 6.173], [2.086, 4.036, 16.341], [7.521, 1.776, 15.884], [9.699, 7.132, 12.934], [9.867, 10.339, 11.438], [9.496, 8.738, 6.5], [3.752, 9.564, 5.845], [1.523, 3.654, 6.801], [4.047, 2.938, 11.313], [0.577, 1.994, 9.534], [4.544, 4.091, 10.298], [0.493, 5.216, 5.105], [1.582, 7.259, 12.111], [6.892, 3.44, 6.965], [10.734, 2.459, 12.92], [9.544, 8.254, 8.062], [1.056, 6.641, 5.731], [9.618, 9.055, 10.484], [0.362, 0.77, 10.557], [10.603, 9.926, 12.784], [3.296, 7.754, 7.71], [2.926, 1.389, 6.584], [8.011, 1.134, 6.845], [4.85, 3.301, 12.73], [3.958, 3.765, 14.075], [10.473, 7.84, 5.548], [5.292, 7.533, 5.813], [9.605, 1.288, 6.817], [10.063, 10.273, 6.435], [5.209, 0.583, 9.533], [0.107, 3.94, 6.097], [7.954, 8.522, 5.958], [10.096, 2.412, 5.709], [5.937, 7.11, 12.004], [3.523, 0.279, 16.001], [3.957, 9.008, 17.683], [2.473, 3.73, 19.88], [9.192, 0.229, 21.262], [4.835, 10.127, 14.48], [5.191, 7.235, 19.687], [3.946, 0.232, 21.272], [6.607, 1.981, 20.162], [7.571, 7.097, 16.092], [2.842, 7.127, 13.606], [2.091, 1.993, 16.013], [10.443, 3.734, 19.676], [3.902, 2.306, 17.349], [10.442, 0.232, 19.68], [5.242, 1.985, 21.638], [6.554, 8.829, 17.989], [5.192, 0.235, 19.684], [1.359, 5.482, 20.162], [8.558, 0.71, 16.617], [6.216, 0.63, 15.917], [1.093, 7.94, 14.854], [10.44, 7.233, 19.677], [2.472, 7.234, 19.882], [3.095, 2.433, 14.382], [10.49, 1.984, 21.636], [8.05, 8.982, 21.686], [8.049, 5.477, 21.691], [7.61, 9.29, 16.181], [6.606, 8.982, 20.164], [1.424, 5.566, 18.099], [1.048, 1.88, 18.039], [2.799, 1.982, 21.697], [2.312, 9.011, 16.218], [10.365, 0.057, 17.569], [4.312, 5.437, 17.601], [2.8, 8.982, 21.696], [1.252, 9.141, 17.984], [3.944, 7.232, 21.274], [7.721, 0.231, 19.87], [5.192, 3.739, 19.686], [2.472, 0.232, 19.884], [3.182, 5.164, 13.878], [1.359, 1.981, 20.165], [6.246, 1.882, 18.161], [8.089, 6.681, 14.126], [6.714, 5.717, 18.088], [10.491, 8.978, 21.636], [9.195, 7.228, 21.263], [8.507, 6.822, 17.854], [8.048, 1.979, 21.685], [4.828, 0.526, 17.646], [5.091, 7.398, 17.396], [1.358, 8.981, 20.165], [0.306, 3.916, 17.497], [7.722, 3.732, 19.872], [9.419, 5.274, 17.283], [10.545, 2.745, 15.899], [3.263, 9.045, 14.204], [7.718, 7.23, 19.878], [3.944, 3.731, 21.273], [10.49, 5.479, 21.633], [9.195, 3.729, 21.261], [9.151, 8.802, 17.451], [8.745, 8.784, 14.615], [5.241, 5.482, 21.648], [8.287, 0.251, 11.711], [2.798, 5.482, 21.693], [5.472, 3.726, 17.414], [8.564, 4.848, 14.313], [7.225, 3.264, 16.45], [5.243, 8.984, 21.642], [6.604, 5.479, 20.169], [9.6, 3.113, 14.251], [2.713, 5.555, 16.917], [6.534, 6.017, 13.075], [10.338, 8.631, 13.846], [3.218, 7.064, 16.087], [6.83, 3.861, 14.202], [4.435, 7.421, 12.424], [0.979, 0.138, 15.911], [7.851, 2.108, 14.353]]}, "run_times": ["melt and quench of 2 cells with the learned potential PET-MAD, 64 runs (153 atoms): 1,910 to 5,342 s each on 4 vCPUs (AMD EPYC, Intel Xeon).", "r²SCAN relaxation, 128 runs (153 atoms): 105 to 599 s each on 16 vCPUs (AMD EPYC, Intel Xeon).", "HSE06 single point, 3 runs (153 atoms): 315 to 392 s each on 16 vCPUs (AMD EPYC)."]}